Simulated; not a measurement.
{"formula": "LaCuFeO4(O2)", "space_group": "P1", "property": "altermagnetism and spin splitting", "method": {"name": "r²SCAN+U (U = 2.5 eV on Fe)", "program": "dft", "known_error": "Its classing of a given order agreed with a second analysis for all 137 antiferromagnets in our tests, so it is as sure as the calculated order and structure."}, "notes": ["These values belong to the calculated collinear order, which may well not be the real one, and another order would have others.", "In the calculated order, spins are opposed in all of the Fe–Fe pairs at 4.10 Å and in none at 5.11 Å. The real crystal's pattern can be another.", "The remaining notes are on the crystal's structure and ground state.", "r²SCAN binds monovalent Cu in oxides too weakly against divalent Cu and the metal, by about 0.1 eV for each Cu atom in our test against measurement. So it makes Cu₂O unstable against CuO and Cu, though the real one is stable.", "In our tests on oxides, the gap in r²SCAN with a U missed measured ones by 0.5 eV on average, and was about as often too wide as too narrow.", "r²SCAN+U can choose the wrong magnetic order, or give one to a crystal that really has none."], "values": {"is_altermagnet": false, "largest_spin_moment_within_a_sphere_μB": 3.76}, "structure": {"cell": {"a": 4.101, "b": 5.106, "c": 6.505, "alpha": 77.55, "beta": 76.06, "gamma": 72.42}, "sites": [["La", "1a", 0, 0, 0], ["Cu", "1a", 0.253, 0.1519, 0.4839], ["Fe", "1a", 0.7634, 0.7306, 0.6416], ["O", "1a", 0.2009, 0.428, 0.1009], ["O", "1a", 0.2183, 0.817, 0.6407], ["O", "1a", 0.2542, 0.4716, 0.2793], ["O", "1a", 0.5972, 0.8385, 0.9168], ["O", "1a", 0.6989, 0.9769, 0.3704], ["O", "1a", 0.9053, 0.3426, 0.6747]], "relaxed_in": "r²SCAN+U (U = 2.5 eV on Fe)", "starting_structure": "a calculated one from the Alexandria database"}, "ground_state": {"method": "r²SCAN+U", "program": "dft", "energy_above_hull_meV_per_atom": 159, "magnetic_order": "antiferromagnetic"}, "notes_on_the_results": {"notes": ["It isn't an altermagnet, since a translation takes one spin's atoms to the other's, which makes the two spins' bands the same at every k-point. None of the orders that were searched is one."]}}